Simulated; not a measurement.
{"formula": "K2LiAlP2", "space_group": "Ibam", "property": "relaxed structure and formation energy", "method": {"name": "r²SCAN", "program": "dft", "known_error": "On compounds other than oxides and halides in our tests, it missed measured formation enthalpies by 0.06 eV per atom and volumes by 1.6% on average. Its competing phases and elements may have used one too. Put on one zero, their energies agreed within 0.13 meV per atom in nine of ten, but about one magnetic run in fifty ended in another state."}, "notes": ["A learned potential took the relaxation's first steps, and DFT finished it. No distortion of lower symmetry was looked for, except any that an order of spins or orbitals brings, so the crystal may be unstable against one.", "The hull is built from a list of measured and predicted phases of these elements, in the same method. Most of those were relaxed by a learned potential and then loosely by DFT, which in a few left the potential's cell as it was.", "The formation energy is relative to bcc K, bcc Li, fcc Al and black P (measured enthalpies usually start from red P or else from white P, which lies higher).", "Our list of phases has no other structure of this formula, so none was compared.", "The gap in r²SCAN is typically 20 to 30% too narrow, by our tests."], "structure": {"cell": {"a": 6.145, "b": 14.741, "c": 6.092}, "sites": [["K", "8j", 0.2265, 0.1741, 0], ["Li", "4a", 0, 0, 0.25], ["Al", "4b", 0.5, 0, 0.25], ["P", "8j", 0.2207, 0.4114, 0]], "relaxed_in": "r²SCAN", "before_relaxation": {"source": "a calculated one from the Materials Project", "space_group": "Ibam", "cell": {"a": 6.163, "b": 14.912, "c": 6.124}, "sites": [["K", "8j", 0.2273, 0.1732, 0], ["Li", "4a", 0, 0, 0.25], ["Al", "4b", 0.5, 0, 0.25], ["P", "8j", 0.2211, 0.4116, 0]]}}, "values": {"formation_energy_eV_per_atom": -0.793, "energy_above_hull_meV_per_atom": 0, "cohesive_energy_eV_per_atom": 3.07, "band_gap_eV": 2.28, "gap_is_direct": false, "least_direct_gap_eV": 2.64, "density_g_per_cm3": 2.09, "volume_Å3_per_atom": 22.99, "magnetic_order": "none", "dimensions_of_bonding": 3, "is_polar": false, "nearest_neighbours_Å": {"Al–P": 2.42, "Li–P": 2.64, "K–P": 3.29}, "neighbours": {"K": "5 P at 3.29 to 3.50 Å, 2 Li at 3.29 Å and 2 Al at 3.43 Å [1 more P at 3.89 Å]", "Li": "4 P at 2.64 Å, 2 Li at 3.05 Å and 2 Al at 3.07 Å [LiP₄ tetrahedron, angles 99 to 121°]", "Al": "4 P at 2.42 Å, 2 Al at 3.05 Å and 2 Li at 3.07 Å [AlP₄ tetrahedron, angles 102 to 115°]", "P": "2 Al at 2.42 Å, 2 Li at 2.64 Å and 5 K at 3.29 to 3.50 Å"}, "shortest_distances_of_other_pairs_Å": {"K–K": 3.79}, "lowest_mixture_of_other_formulas": [{"formula": "K3Al2P3", "space_group": "P2_1/m", "share_of_atoms": 0.444, "formation_energy_eV_per_atom": -0.737, "structure_is_by_analogy": true}, {"formula": "K3AlP2", "space_group": "Ibam", "share_of_atoms": 0.333, "formation_energy_eV_per_atom": -0.64, "structure_is_by_analogy": true}, {"formula": "Li3P", "space_group": "P6_3/mmc", "share_of_atoms": 0.222, "formation_energy_eV_per_atom": -0.799, "structure_is_from": "the Materials Project"}], "energy_above_that_mixture_meV_per_atom": -75}, "notes_on_the_results": {"notes": ["Through its 4 P, Li shares edges with 2 Li and 2 Al, and corners with 4 Al. Through its 4 P, Al shares edges with 2 Li and 2 Al, and corners with 4 Li. That count leaves out K.", "The K₃AlP₂ in the mixture lies 3 meV per atom below a measured form, which is in space group P-1 (COD 8104371).", "The relaxed crystal is itself among the listed phases, one from the Materials Project, and the Materials Project or the COD lists a sample in its space group.", "No moments survive from a start with parallel spins.", "The band gap is indirect, from a point near k = (0.47, 0, 0) to a point near k = (0, 1, 0.34). The least direct gap lies at a point near k = (0, 1, 0.4). Here k is in the reciprocal axes of the conventional cell."]}, "run_times": {"relaxation_and_ground_state": ["r²SCAN single point, 2 runs (12 atoms): 10 s (32 k-points, spin-polarised) and 11 s (147 k-points) on 4 vCPUs (AMD EPYC).", "r²SCAN relaxation (12 atoms, 32 k-points, 4 steps): 10 s on 4 vCPUs (AMD EPYC).", "r²SCAN single point with band energies, 2 runs (12 atoms, 32 k-points): 8 s (bands at 15 k-points) and 12 s (bands at 62 k-points) on 4 vCPUs (AMD EPYC).", "Together these used 3.4 vCPU-minutes."]}}